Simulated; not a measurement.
{"formula": "Y2CuP", "space_group": "Amm2", "property": "relaxed structure and formation energy", "method": {"name": "r²SCAN", "program": "dft", "known_error": "On compounds other than oxides and halides in our tests, it missed measured formation enthalpies by 0.06 eV per atom and volumes by 1.6% on average. Its competing phases and elements may have used any of our builds. Put on one zero, their energies agreed within 0.13 meV per atom in nine of ten, but about one magnetic run in fifty ended in another state."}, "notes": ["A learned potential took the relaxation's first steps, and DFT finished it. No distortion of lower symmetry was looked for, except any that an order of spins or orbitals brings, so the crystal may be unstable against one.", "The hull is built from a list of measured and predicted phases of these elements, in the same method. Most of those were relaxed by a learned potential and then loosely by DFT, which in a few left the potential's cell as it was.", "In our tests the cohesive energies of 22 transition metals missed by 0.4 eV per atom on average, and a compound carries its elements' errors in proportion.", "The states at the Fermi level are averaged over about 0.1 eV.", "A label such as Y1 counts that element's sites, in the structure's order.", "The formation energy is relative to hcp Y (ferromagnetic in r²SCAN, unlike the real metal; the moments lower that metal by about 40 meV per Y atom), fcc Cu and black P (measured enthalpies usually start from red P or else from white P, which lies higher).", "Our list of phases has no other structure of this formula, so none was compared.", "r²SCAN can give a metal moments that are too large, or that the real one lacks, and can choose the wrong order."], "structure": {"cell": {"a": 3.957, "b": 3.978, "c": 10.643}, "sites": [["Y", "2a", 0, 0, 0], ["Y", "2b", 0.5, 0, 0.2862], ["Cu", "2a", 0, 0, 0.7107], ["P", "2b", 0.5, 0, 0.5707]], "relaxed_in": "r²SCAN", "before_relaxation": {"source": "a calculated one from the Alexandria database", "space_group": "Amm2", "cell": {"a": 3.978, "b": 4.003, "c": 10.593}, "sites": [["Y", "2a", 0, 0, 0], ["Y", "2b", 0.5, 0, 0.2847], ["Cu", "2a", 0, 0, 0.7122], ["P", "2b", 0.5, 0, 0.5672]]}}, "values": {"formation_energy_eV_per_atom": -0.968, "energy_above_hull_meV_per_atom": 89, "cohesive_energy_eV_per_atom": 4.85, "band_gap_eV": 0.0, "states_at_fermi_level_per_eV_per_atom": 0.49, "unenhanced_sommerfeld_coefficient_mJ_per_K2_per_mol_of_atoms": 1.16, "density_g_per_cm3": 5.4, "volume_Å3_per_atom": 20.94, "magnetic_order": "ferromagnetic", "kind_of_order_is_decided_in_this_method": true, "net_moment_μB_per_formula_unit": 0.93, "dimensions_of_bonding": 3, "is_polar": true, "nearest_neighbours_Å": {"Cu–P": 2.48, "Y–P": 2.9, "Y–Cu": 2.92}, "neighbours": {"Y1": "4 P at 2.90 Å, 3 Cu (2 at 3.00 and 1 at 3.08 Å) and 6 Y (4 at 3.61 and 2 at 3.63 Å)", "Y2": "4 Cu at 2.92 Å, 3 P (1 at 3.03 and 2 at 3.04 Å) and 6 Y (4 at 3.61 and 2 at 3.63 Å)", "Cu": "2 P at 2.48 Å (106° apart) and 7 Y (4 at 2.92, 2 at 3.00 and 1 at 3.08 Å)", "P": "2 Cu at 2.48 Å (106° apart) and 7 Y (4 at 2.90, 1 at 3.03 and 2 at 3.04 Å)"}, "shortest_distances_of_other_pairs_Å": {"Cu–Cu": 3.96}, "lowest_mixture_of_other_formulas": [{"formula": "YCu", "space_group": "Pnma", "share_of_atoms": 0.5, "formation_energy_eV_per_atom": -0.242, "structure_is_from": "the Materials Project"}, {"formula": "YP", "space_group": "Fm-3m", "share_of_atoms": 0.5, "formation_energy_eV_per_atom": -1.872, "structure_is_from": "the Materials Project"}], "energy_above_that_mixture_meV_per_atom": 89}, "notes_on_the_results": {"notes": ["Through its 4 P, Y1 shares edges with 6 Y, and corners with 12 Y (Y–P–Y 75 to 150°). Through its 3 P, Y2 shares edges with 2 Y, and corners with 14 Y (Y–P–Y 75 to 139°). That count leaves out Cu."]}, "run_times": {"relaxation_and_ground_state": ["The learned potential PET-MAD, first guess at the structure, which DFT may not use (4 atoms): 12 s on 4 vCPUs (AMD EPYC).", "r²SCAN single point, 12 runs: from 7 s (4 atoms, 120 k-points, spin-polarised) to 38 s (8 atoms, 200 k-points, spin-polarised, light settings) on 4 vCPUs (AMD EPYC), summing to 3.4 min.", "r²SCAN single point, 3 runs (spin-polarised): from 19 s (16 atoms, 112 k-points, light settings) to 31 s (8 atoms, 1,300 k-points) on 16 vCPUs (AMD EPYC), summing to 70 s.", "r²SCAN relaxation, 3 runs (spin-polarised): from 11 s (8 atoms, 240 k-points, 4 steps) to 32 s (4 atoms, 2,600 k-points, 4 steps) on 16 vCPUs (AMD EPYC), summing to 57 s.", "r²SCAN single point with band energies (4 atoms, 2,600 k-points, bands at 428 k-points, spin-polarised): 27 s on 16 vCPUs (AMD EPYC).", "Together these used 55 vCPU-minutes."]}}